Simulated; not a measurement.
{"material": "amorphous Si₆₇N₃₃ at 2.327 g/cm³", "family": "covalent amorphous films", "design": {"base": "Si", "second": "N", "second_percent": 33, "third": null, "third_percent": 0, "fourth": null, "fourth_percent": 0, "packing": 88}, "nominal_atomic_percent": {"N": 33.0, "Si": 67.0}, "method": "One cell of this glass, which learned potentials quenched from the melt and DFT then relaxed. One cell's values scatter about the glass's. Springs hindered gas molecules from forming while it was hot, and where there is Si they also hinder any O from bonding to C or H. The density is an input. So fast a quench leaves far more dangling bonds than a real film has, and the composition may really crystallise or unmix. VASP then calculated the cells in r²SCAN+rVV10 at one k-point, without spin. A cell counts as relaxed if no force is over 0.15 eV/Å. A learned potential proposes how the ions follow a strain or a field, and directions in which it slides are pinned. That can leave one cell's modulus a fifth too high. The moduli are Voigt's averages, an upper bound. Neighbours are counted within 0.4 Å of the sum of their covalent radii but not across four-membered rings, and their means are over the atoms other than hydrogen. The mean bond length averages each kind of bond's median, and leaves out bonds to hydrogen. The formation energy is from the elements' crystals and molecules, whose runs had their own cutoff and k-meshes, with no correction. The electrons' responses are plain r²SCAN's. The spectrum is of independent electrons on a finer mesh, with the empty bands raised by HSE06's shift. The index is at 633 nm, from ε∞ in a finite field, with that spectrum's dispersion. A defect's absorption can pull a cell's index below √ε∞.", "check_against_measurements": {"summary": "Against measurements on deposited films, at their measured densities, this method's mean error, and its root-mean-square error in a change, were: Young's modulus 15% high and 31% (9 cases, and 4 with no value); index 31% high and 76% (10 cases, and 7 with no value); dielectric constant κ 4% low and 23% (13 cases, and 1 with no value). Over amorphous materials of all sorts, they were 1% high and 2% for 50 bond lengths, and 1% high and 13% for 53 coordination numbers. The index did no better than predicting no change. No formation energy or thermal conductivity was compared.", "properties": {"Young's modulus": {"bar": "missed, with an error in a change of 31%, against a bar of 22% and 143% for predicting no change", "least_change_taken_as_resolved": "37%"}, "dielectric constant κ": {"bar": "missed, with an error in a change of 23%, against a bar of 15% and 40% for predicting no change", "least_change_taken_as_resolved": "27%"}, "mean bond length": {"bar": "missed, with an error in a change of 2.7% among films, against a bar of 2% and 22% for predicting no change", "least_change_taken_as_resolved": "4%"}, "mean coordination number": {"bar": "missed, with an error in a change of 13% (15% among films), against a bar of 10% and 69% for predicting no change", "least_change_taken_as_resolved": "17%"}}, "failed": {"refractive index": "an error in a change of 76%, against a bar of 3.5% and 18% for predicting no change"}}, "atoms_in_the_cell": {"N": 34, "Si": 69}, "density_g_per_cm3": 2.327, "youngs_modulus_gpa": 146.035, "mean_coordination": 3.553, "mean_bond_length_angstrom": 2.032, "formation_energy_ev_per_atom": -0.443, "pressure_gpa": -4.386, "bulk_modulus_gpa": 83.55, "shear_modulus_gpa": 60.411, "hse06_gap_between_levels_at_gamma_ev": 1.01, "failures": ["It gave no response to a field. Its Born charges missed their sum rule by over 0.1 e an atom, as a stalled run's can, and it is left out."], "structure_from_the_learned_potential": {"cubic_cell_side_angstrom": 11.988, "positions_angstrom": {"N": [[1.526, 11.503, 6.565], [7.692, 2.193, 8.995], [7.04, 10.518, 4.435], [8.701, 5.056, 9.814], [6.569, 1.112, 11.423], [6.399, 4.67, 8.305], [9.008, 5.581, 5.033], [2.485, 3.674, 4.56], [6.358, 5.606, 5.769], [5.29, 7.302, 7.737], [8.263, 3.448, 3.595], [5.141, 8.088, 5.061], [6.354, 1.292, 4.329], [7.857, 6.084, 0.317], [3.737, 5.66, 6.007], [4.971, 9.299, 9.613], [4.567, 0.184, 6.455], [4.742, 4.594, 3.446], [6.534, 3.894, 11.059], [5.204, 5.29, 1.091], [3.38, 9.471, 7.095], [7.325, 0.433, 6.735], [7.794, 8.036, 5.374], [5.848, 6.636, 10.436], [3.397, 2.759, 1.789], [3.457, 1.192, 4.15], [6.095, 9.888, 7.007], [5.905, 11.869, 9.043], [5.02, 3.14, 5.906], [9.869, 1.213, 7.206], [7.947, 3.251, 6.422], [9.105, 0.513, 4.533], [6.207, 2.718, 1.727], [6.906, 6.402, 3.142]], "Si": [[2.048, 8.337, 6.583], [1.087, 6.874, 10.554], [3.282, 1.303, 0.766], [6.033, 10.008, 0.936], [0.907, 11.705, 8.164], [3.225, 11.006, 6.163], [8.877, 6.642, 8.973], [9.269, 3.097, 0.452], [1.76, 8.242, 4.203], [4.845, 1.486, 5.246], [9.959, 8.97, 10.498], [7.373, 3.875, 9.516], [9.239, 5.25, 11.469], [0.283, 10.181, 1.19], [5.27, 0.068, 0.03], [1.015, 10.449, 3.441], [5.266, 6.077, 2.692], [4.893, 8.976, 7.893], [9.208, 8.533, 2.59], [4.143, 9.943, 2.271], [11.024, 6.427, 7.776], [2.193, 11.032, 9.995], [0.357, 9.113, 9.881], [3.153, 11.43, 3.83], [10.672, 8.525, 0.773], [1.133, 4.552, 5.263], [5.078, 8.154, 10.934], [11.587, 4.952, 2.18], [7.473, 0.141, 5.027], [6.503, 9.19, 5.441], [7.684, 10.336, 2.717], [10.515, 9.983, 6.545], [10.479, 1.016, 5.543], [10.451, 6.492, 5.466], [7.51, 6.415, 4.795], [11.977, 8.584, 7.654], [4.828, 3.748, 1.941], [2.509, 2.44, 3.329], [9.246, 4.365, 2.415], [7.0, 2.609, 0.184], [10.606, 1.464, 1.464], [0.94, 5.241, 8.824], [4.651, 11.012, 9.989], [4.033, 4.282, 4.995], [6.303, 5.501, 11.737], [0.299, 6.317, 3.975], [8.861, 0.494, 2.735], [5.079, 6.705, 6.136], [0.125, 11.286, 5.441], [4.106, 7.991, 3.586], [2.204, 5.95, 6.875], [11.243, 3.127, 4.948], [9.501, 11.375, 10.231], [7.206, 2.14, 3.051], [11.385, 0.003, 11.866], [8.218, 6.424, 2.003], [9.448, 8.535, 5.015], [2.957, 7.59, 11.844], [8.243, 1.809, 7.36], [7.223, 0.718, 9.884], [0.167, 2.689, 2.773], [10.454, 11.795, 8.104], [8.97, 3.849, 5.109], [1.555, 0.866, 11.301], [2.486, 9.643, 0.607], [5.968, 11.594, 7.346], [6.399, 4.084, 6.614], [11.313, 6.301, 0.174], [6.373, 6.396, 8.759]]}}, "structure_relaxed_by_dft": {"cubic_cell_side_angstrom": 11.988, "positions_angstrom": {"N": [[1.509, 11.503, 6.535], [7.709, 2.196, 8.991], [7.036, 10.53, 4.413], [8.682, 5.097, 9.819], [6.572, 1.119, 11.422], [6.415, 4.685, 8.3], [9.012, 5.603, 5.035], [2.487, 3.664, 4.569], [6.358, 5.609, 5.764], [5.304, 7.308, 7.734], [8.258, 3.465, 3.592], [5.137, 8.087, 5.053], [6.349, 1.303, 4.323], [7.865, 6.078, 0.327], [3.74, 5.649, 6.036], [5.023, 9.311, 9.594], [4.569, 0.19, 6.447], [4.729, 4.603, 3.454], [6.536, 3.902, 11.058], [5.208, 5.305, 1.099], [3.39, 9.473, 7.077], [7.328, 0.45, 6.728], [7.787, 8.056, 5.364], [5.846, 6.64, 10.438], [3.398, 2.752, 1.789], [3.455, 1.185, 4.136], [6.093, 9.906, 6.989], [5.906, 11.881, 9.039], [5.031, 3.145, 5.907], [9.874, 1.199, 7.176], [7.963, 3.264, 6.415], [9.104, 0.529, 4.523], [6.204, 2.735, 1.729], [6.888, 6.419, 3.148]], "Si": [[2.055, 8.324, 6.575], [1.105, 6.833, 10.558], [3.395, 1.513, 0.528], [6.036, 10.005, 0.949], [0.833, 11.478, 8.127], [3.212, 11.019, 6.167], [8.894, 6.691, 8.992], [9.257, 3.095, 0.458], [1.772, 8.213, 4.2], [4.849, 1.494, 5.247], [9.936, 8.961, 10.498], [7.38, 3.887, 9.513], [9.244, 5.249, 11.472], [0.231, 10.147, 1.225], [5.276, 0.074, 0.046], [1.033, 10.418, 3.444], [5.252, 6.09, 2.702], [4.91, 8.979, 7.878], [9.201, 8.538, 2.595], [4.152, 9.954, 2.294], [11.052, 6.466, 7.787], [2.211, 10.955, 9.927], [0.377, 9.093, 9.916], [3.167, 11.423, 3.846], [10.643, 8.476, 0.77], [1.134, 4.562, 5.265], [5.062, 8.156, 10.916], [11.55, 4.971, 2.196], [7.472, 0.153, 5.02], [6.495, 9.202, 5.425], [7.682, 10.336, 2.695], [10.526, 9.975, 6.509], [10.492, 1.036, 5.509], [10.463, 6.516, 5.477], [7.505, 6.431, 4.795], [0.022, 8.632, 7.657], [4.824, 3.768, 1.95], [2.488, 2.432, 3.336], [9.222, 4.38, 2.399], [7.001, 2.619, 0.183], [10.592, 1.478, 1.471], [0.93, 5.212, 8.82], [4.677, 11.007, 9.995], [4.032, 4.283, 5.008], [6.306, 5.509, 11.738], [0.292, 6.314, 3.986], [8.849, 0.504, 2.728], [5.075, 6.704, 6.136], [0.11, 11.306, 5.386], [4.095, 7.989, 3.578], [2.189, 5.946, 6.897], [11.24, 3.144, 4.969], [9.465, 11.358, 10.198], [7.205, 2.155, 3.049], [11.289, 11.943, 11.9], [8.211, 6.427, 2.02], [9.449, 8.536, 5.008], [2.93, 7.72, 11.812], [8.256, 1.82, 7.35], [7.233, 0.718, 9.886], [0.145, 2.722, 2.776], [10.4, 11.751, 8.056], [8.978, 3.871, 5.102], [1.622, 0.288, 11.735], [2.487, 9.78, 0.638], [5.972, 11.608, 7.337], [6.406, 4.094, 6.618], [11.331, 6.275, 0.175], [6.402, 6.418, 8.759]]}}, "run_times": ["melt and quenches on learned NEPs in LAMMPS, and an anneal on PET-MAD-S 1.6, 6 runs (97 to 103 atoms): 5,443 to 5,944 s each on 4 vCPUs (AMD EPYC).", "r²SCAN+rVV10 relaxation in VASP, 6 runs (97 to 103 atoms): 236 to 1,333 s each on 16 vCPUs (AMD EPYC).", "r²SCAN response to a field in VASP, with no result, 2 runs: 71 to 148 s each on 16 vCPUs (AMD EPYC).", "r²SCAN+rVV10 elastic constants in VASP, 6 runs (97 to 103 atoms): 792 to 1,561 s each on 16 vCPUs (AMD EPYC, Intel Xeon).", "HSE06 levels in VASP, 4 runs (97 to 103 atoms): 103 to 167 s each on 16 vCPUs (AMD EPYC, Intel Xeon).", "r²SCAN optical spectrum in VASP, 4 runs (97 to 103 atoms): 357 to 921 s each on 16 vCPUs (AMD EPYC, Intel Xeon).", "r²SCAN response to a field in VASP, 2 runs (103 atoms): 1,175 to 6,737 s each on 16 vCPUs (AMD EPYC).", "r²SCAN+rVV10 force constants in VASP (103 atoms): 985 s on 16 vCPUs (AMD EPYC).", "a step, with no result: 8,145 s on 16 vCPUs (AMD EPYC)."]}